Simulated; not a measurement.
{"formula": "Ca2Ni3As4", "space_group": "P4mm", "property": "relaxed structure and formation energy", "method": {"name": "r²SCAN", "program": "dft", "known_error": "On compounds other than oxides and halides in our tests, it missed measured formation enthalpies by 0.06 eV per atom and volumes by 1.6% on average. Its competing phases and elements may have used any of our builds. Put on one zero, their energies agreed within 0.13 meV per atom in nine of ten, but about one magnetic run in fifty ended in another state."}, "notes": ["A learned potential took the relaxation's first steps, and DFT finished it. No distortion of lower symmetry was looked for, except any that an order of spins or orbitals brings, so the crystal may be unstable against one.", "The hull is built from a list of measured and predicted phases of these elements, in the same method. Most of those were relaxed by a learned potential and then loosely by DFT, which in a few left the potential's cell as it was.", "In our tests the cohesive energies of 22 transition metals missed by 0.4 eV per atom on average, and a compound carries its elements' errors in proportion.", "The states at the Fermi level are averaged over about 0.1 eV.", "A label such as Ca1 counts that element's sites, in the structure's order.", "The formation energy is relative to fcc Ca, ferromagnetic fcc Ni and black As (not its usual form).", "Our list of phases has no other structure of this formula, so none was compared."], "structure": {"cell": {"a": 4.055, "c": 9.621}, "sites": [["Ca", "1a", 0, 0, 0], ["Ca", "1b", 0.5, 0.5, 0.4969], ["Ni", "1a", 0, 0, 0.3667], ["Ni", "2c", 0.5, 0, 0.7431], ["As", "1a", 0, 0, 0.6133], ["As", "1b", 0.5, 0.5, 0.868], ["As", "2c", 0.5, 0, 0.2433]], "relaxed_in": "r²SCAN", "before_relaxation": {"source": "a calculated one, made by putting other elements into a structure from the Materials Project or the Crystallography Open Database and relaxing it with the learned potential PET-OMat", "space_group": "P4mm", "cell": {"a": 4.084, "c": 9.624}, "sites": [["Ca", "1a", 0, 0, 0], ["Ca", "1b", 0.5, 0.5, 0.4954], ["Ni", "1a", 0, 0, 0.3652], ["Ni", "2c", 0.5, 0, 0.7459], ["As", "1a", 0, 0, 0.6142], ["As", "1b", 0.5, 0.5, 0.8745], ["As", "2c", 0.5, 0, 0.2401]]}}, "values": {"formation_energy_eV_per_atom": -0.736, "energy_above_hull_meV_per_atom": 24, "cohesive_energy_eV_per_atom": 4.03, "band_gap_eV": 0.0, "states_at_fermi_level_per_eV_per_atom": 0.52, "unenhanced_sommerfeld_coefficient_mJ_per_K2_per_mol_of_atoms": 1.23, "density_g_per_cm3": 5.83, "volume_Å3_per_atom": 17.58, "magnetic_order": "none", "dimensions_of_bonding": 3, "is_polar": true, "nearest_neighbours_Å": {"Ni–As": 2.35, "Ca–As": 3.08}, "neighbours": {"Ca1": "8 As (4 at 3.10 and 4 at 3.14 Å) [1 more As at 3.72 Å]", "Ca2": "8 As (4 at 3.08 and 4 at 3.17 Å) and 8 Ni (4 at 3.12 and 4 at 3.13 Å) [1 more As at 3.57 Å]", "Ni1": "5 As (4 at 2.35 and 1 at 2.37 Å) [distorted NiAs₅ square pyramid]", "Ni2": "4 As (2 at 2.36 and 2 at 2.38 Å) and 4 Ni at 2.87 Å [NiAs₄ tetrahedron, angles 106 to 119°]", "As1": "5 Ni (1 at 2.37 and 4 at 2.38 Å) and 4 Ca at 3.08 Å", "As2": "4 Ni at 2.36 Å and 4 Ca at 3.14 Å", "As3": "2 Ni at 2.35 Å (119° apart) and 4 Ca (2 at 3.10 and 2 at 3.17 Å)"}, "lowest_mixture_of_other_formulas": [{"formula": "CaNi2As2", "space_group": "I4/mmm", "share_of_atoms": 0.741, "formation_energy_eV_per_atom": -0.726, "structure_is_from": "the Materials Project"}, {"formula": "CaAs", "space_group": "P-62m", "share_of_atoms": 0.148, "formation_energy_eV_per_atom": -1.288, "structure_is_from": "the Materials Project"}, {"formula": "NiAs2", "space_group": "Pnnm", "share_of_atoms": 0.111, "formation_energy_eV_per_atom": -0.28, "structure_is_from": "the Materials Project"}], "energy_above_that_mixture_meV_per_atom": 24}, "notes_on_the_results": {"notes": ["Through its 8 As, Ca1 shares faces with 4 Ca and 1 Ni, edges with 4 Ca and 4 Ni, and corners with 4 Ca and 12 Ni. Through its 8 As, Ca2 shares faces with 4 Ca and 4 Ni, edges with 4 Ca and 4 Ni, and corners with 4 Ca and 8 Ni. Through its 5 As, Ni1 shares faces with 5 Ca, and corners with 4 Ca and 8 Ni (Ni–As–Ni 119 to 122°). Through its 4 As, Ni2 shares edges with 4 Ca and 4 Ni, and corners with 8 Ca and 6 Ni (Ni–As–Ni 117 to 122°).", "No lower state came from starting with parallel or opposed spins."]}, "run_times": {"relaxation_and_ground_state": ["r²SCAN single point, 10 runs: from 13 s (9 atoms, 196 k-points, light settings) to 62 s (18 atoms, 98 k-points, spin-polarised, light settings) on 4 vCPUs (Intel Xeon), summing to 4.3 min.", "r²SCAN single point, 2 runs (18 atoms, spin-polarised, light settings): 22 s (100 k-points) and 40 s (108 k-points) on 16 vCPUs (Intel Xeon).", "r²SCAN relaxation (9 atoms, 256 k-points, 5 steps): 32 s on 4 vCPUs (Intel Xeon).", "r²SCAN single point with band energies (9 atoms, 294 k-points, bands at 148 k-points): 12 s on 16 vCPUs (Intel Xeon).", "Together these used 39 vCPU-minutes."]}}